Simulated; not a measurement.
{"formula": "Ca5Rh2", "space_group": "C2/m", "property": "Bader charges", "method": {"name": "r²SCAN, with Bader's analysis of the density", "program": "our DFT code", "known_error": "In our tests on over 100 crystals, our DFT code's and VASP's mean charges of an element differed by 0.01 e in the median, and by about 0.3 e at most, in perchlorates, where our DFT code's match a calculation with all the electrons."}, "notes": ["Sites are numbered by element in the order of the structure's list, and are given only where an element's atoms differ by 0.05 e or more.", "A Bader charge is not an oxidation state: in a salt it's usually smaller, and in an alloy it also counts how the atoms share the space.", "Our own script averages the atoms' charges, and gives any maximum of the density on a bond between two like atoms of a non-metal or metalloid to those atoms.", "Electrons between the atoms, as in an electride, count as an atom's unless the density has a maximum there."], "values": {"mean_charges_e": {"Ca": 0.96, "Rh": -2.41}, "charges_of_unlike_sites_e": {"Ca1": 1.09, "Ca2": 0.38, "Ca3": 0.96, "Ca4": 1.17, "Ca5": 1.21}, "mean_basin_volumes_Å3": {"Ca": 22.5, "Rh": 44.4}}, "structure": {"cell": {"a": 10.158, "b": 6.323, "c": 12.883, "beta": 103.53}, "sites": [["Ca", "4i", 0.0373, 0, 0.1416], ["Ca", "4i", 0.0815, 0, 0.6385], ["Ca", "4i", 0.299, 0, 0.4017], ["Ca", "4i", 0.3148, 0, 0.9901], ["Ca", "4i", 0.425, 0, 0.739], ["Rh", "8j", 0.196, 0.2817, 0.8021]], "relaxed_in": "r²SCAN", "starting_structure": "a calculated one from the Open Quantum Materials Database"}, "ground_state": {"method": "r²SCAN", "program": "our DFT code", "energy_above_hull_meV_per_atom": 46, "magnetic_order": "none"}, "notes_on_the_results": {"notes": ["The remaining notes are on the crystal's structure and ground state.", "The crystal lies 46 meV per atom above another structure of this formula, one from Alexandria in space group C2/c."]}, "run_times": {"this_property": ["Our DFT code, r²SCAN single point with Bader charges (14 atoms, 240 k-points): 39 s on 16 vCPUs (Intel Xeon)."]}}